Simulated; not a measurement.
{"formula": "VN", "space_group": "I4_1md", "property": "second-order optical susceptibility", "method": {"name": "r²SCAN perturbation theory to third order, for the electrons at low frequency with the ions held", "program": "The DFT code, with our own scripts for the figures over directions", "known_error": "The error of these figures isn't known, since our tests against measurement counted no such run."}, "notes": ["The response has local fields but no excitons, and keeps r²SCAN's own gap, which is about 0.2 eV on its k-mesh, though a mesh can miss the band edges."], "caution": "Some of these results are doubtful; see the notes after them.", "values": {"powder_d_pm_per_V": null, "largest_d_with_pump_and_harmonic_polarised_alike_pm_per_V": null}, "structure": {"cell": {"a": 2.672, "c": 9.495}, "sites": [["V", "4a", 0, 0, 0], ["N", "4a", 0, 0, 0.4177]], "relaxed_in": "r²SCAN", "starting_structure": "a guess, made by putting other elements into a known structure and scaling its cell"}, "ground_state": {"method": "r²SCAN", "program": "dft", "energy_above_hull_meV_per_atom": 26, "magnetic_order": "none"}, "notes_on_the_results": {"notes": ["This run failed a check, so its figures are only in these notes, as calculated, and aren't given as values. In r²SCAN the gap is only 0.10 eV, under our limit of 0.3 eV, below which a response of third order may be far off. In r²SCAN the least direct gap is only 0.19 eV, under our limit of 0.7 eV, below which a response of third order depends strongly on the gap, and may not be converged.", "d = χ⁽²⁾/2 in pm/V, with x, y and z along a, b and c: d₃₁ = +1390, d₃₃ = +510, and symmetry gives the rest.", "Kurtz and Perry's root mean square over orientations, as for a powder, is 1442 pm/V. With the pump and its harmonic polarised alike, d reaches 1713 pm/V, at θ = 52° from z, at any φ.", "The electrons' refractive index at low frequency is 6.712 for light polarised across c and 5.474 along it. Miller's ratio, the powder's d over the cube of the mean susceptibility of 39.0, is 0.024 pm/V. The run bounds its own numerical error at 2.11 pm/V in an entry of d.", "The remaining notes are on the crystal's structure and ground state.", "The crystal lies 26 meV per atom above another structure of this formula, one from the Materials Project in space group P-6m2.", "In r²SCAN, a gap as narrow as this crystal's is often half the real one, or less."]}, "run_times": {"this_property": ["r²SCAN DFPT Raman tensors and χ⁽²⁾ with their ground state (4 atoms, 243 k-points, 1,944-point k-mesh for the density and further k-points of its own for the field's response): 1.8 min on 16 vCPUs (Intel Xeon)."]}}